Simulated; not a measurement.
{"formula": "Ca", "space_group": "Fm-3m", "property": "the elastic constants, and the bulk, shear and Young's moduli", "method": {"name": "small strains, starting from the crystal as relaxed in r²SCAN+D4", "program": "our DFT code", "run_in": "r²SCAN+D4", "as_run": ["Our DFT code strained the relaxed crystal, in r²SCAN+D4."], "in_general": "The cell is strained slightly along each independent direction, its atoms are relaxed, and the elastic constants are read from the stresses, in the ground state's own method and magnetic order. The moduli are Hill's means for a dense polycrystal at 0 K. They say how a perfect crystal gives at first, and nothing of when it yields or breaks. Our DFT code, VASP or ABINIT gives the forces and stresses, and our own scripts fit the constants to them. Outside our DFT code they also relax the atoms, and they correct VASP's stress for its cutoff."}, "notes": ["Our DFT code strained the relaxed crystal, in r²SCAN+D4."], "caution": "Some of these results are doubtful; see the notes after them.", "structure": {"cell": {"a": 5.547}, "sites": [["Ca", "4a", 0, 0, 0]], "relaxed_in": "r²SCAN+D4", "starting_structure": "a measured one from the Crystallography Open Database"}, "values": {"bulk_modulus_in_GPa": 20, "shear_modulus_in_GPa": 9, "Young's_modulus_in_GPa": 23}, "notes_on_the_results": {"notes": ["Elastic constants in GPa (atoms relaxed under strains of about 2%): C₁₁ = 24.5, C₁₂ = 17.4, C₄₄ = 16.4.", "A polycrystal, by Hill's mean: bulk modulus 19.8 GPa, shear modulus 9.0 GPa, Young's modulus 23.4 GPa, Poisson's ratio 0.30. The crystal is so anisotropic that the mean is only a rough guide, since Reuss's and Voigt's bounds put the shear modulus between 6.7 and 11.2 GPa.", "A scan of these strained cells with the program dftd4 found no sharp step in D4."]}, "run_times": {"this_calculation": ["Our DFT code, r²SCAN+D4 relaxation in a fixed cell for the elastic constants, 2 runs (1 atom, 21×21×21 k-mesh, 1 step): 6 to 9 s each on 16 vCPUs.", "Our DFT code, r²SCAN+D4 relaxation in a fixed cell for the elastic constants (1 atom, 21×21×21 k-mesh, 1 step): 3 s on 4 vCPUs (Intel Xeon).", "dftd4, D4 dispersion coefficients under strain (1 atom): 1 s on 4 vCPUs (AMD EPYC).", "Together these used 4.3 vCPU-minutes."]}}